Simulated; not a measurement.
{"fragment": "SiClI", "formula": "SiClI", "face": "hexagonal MoSi₂(10-11)", "about": "Part of a network of reactions for the thermal atomic layer deposition of MoSi2 on itself. The slab was cut from the crystal at rev-vdW-DF2's lattice (a = 4.612, c = 6.600 Å), and is 6.8 Å thick, with its lowest 45% of atoms held and Si outermost. In rev-vdW-DF2 it had the lowest surface energy, by only 0.7%, of 24 endings of 6 low-index faces that aren't polar, each in its smallest cell, at chemical potentials midway between those of the film's equilibria with its two neighbouring solids. In rev-vdW-DF2's tests of this slab with Cl, CO and an adatom, a finer k-mesh than the energies' moved an energy of adsorption by up to 0.02 eV (1.5%), a wider cell (where the site was the same) by 0.02 eV (1.3%), and more held layers by 0.03 eV (2.0%), where the percentages are of those energies' mean size. The solid MoSi2 of a cycle's reactions is the usual form, against which this one's static energy is +0.028 eV an atom in rev-vdW-DF2. The film is taken to be this form of the crystal, though it may grow in another, or be amorphous.", "method": "Plane-wave PAW DFT. rev-vdW-DF2 made the structures and vibrations, from starts that learned potentials proposed, and r²SCAN+rVV10, optB88-vdW and RPBE are single points on those structures. optB88-vdW is close kin to rev-vdW-DF2, so their agreement shows little, and RPBE has no dispersion, so it binds large fragments too weakly. A star marks what is adsorbed. Each fragment is alone in its cell on a clean face, where a film that grows is crowded and rough. Energies are electronic, with no zero-point energy unless they say so. The slab is Mo18Si42, with its lowest 27 atoms held, in a cell of 1.07 nm² by 22.5 Å, with a dipole correction. Its k-mesh is 2×2 shifted for structures and 3×3 for energies, which are extrapolated from a Gaussian smearing of 0.2 eV. Each energy had a search for lower electronic states. rev-vdW-DF2's also tested for a magnet, and the other methods have spin only where it found one. Free molecules and solids were relaxed in rev-vdW-DF2 too, in cells and meshes of their own, and each method has one cutoff for them and the slab. Atoms count as bonded within 1.22 times the sum of their covalent radii plus 0.1 Å, and hollows of different stacking aren't told apart. Wavenumbers are with the slab held still, so by the reduced mass the stretch of a bond to one of its atoms is too low, by up to about half where that atom is much the lighter.", "search": "The learned potential PET-MAD relaxed 112 starts, which were made by docking it at random sites. It then tried 64 changes to the lowest. Another learned potential relaxed 144 more starts. DFT relaxed 5 of the proposed structures.", "known_errors": ["Against 9 binding energies of H, O and small molecules on Ru, Rh and Ir, derived from measurements, the mean absolute error was 0.33 eV (29% of the mean size) in rev-vdW-DF2, 0.49 (43%) in r²SCAN+rVV10, 0.33 (29%) in optB88-vdW and 0.29 (25%) in RPBE. In rev-vdW-DF2, all of them were too strong. RPBE's error is mostly that of NH₃ and two alkanes, which it binds too weakly or not at all. In rev-vdW-DF2, 7 differences between them of over 0.2 eV (0.61 on average) were 25% off, and 100% had the right sign. So rev-vdW-DF2 missed our pass mark (0.2 eV and 25%, with differences under 50% off and 85% right in sign). Trends between faces are barely tested. No measured case had a halogen, a precursor or a large ligand, or was on Mo or a compound.", "A random 75 early fragments were searched again, about three times as hard and from another seed. In rev-vdW-DF2 that found a state over 0.1 eV lower (3% of a mean formation energy) in 6 of them, by at most 0.8 eV. The larger ones among them had had about 50 to 65 starts on PET-MAD, where later ones have 112."], "first_starts_that_became_something_else_on_PET-MAD": {"SiI* + Cl*": 14, "SiCl* + I*": 13, "Cl* + I* + Si*": 1}, "formation_energy_eV": {"reaction": "HCl(g) + SiH4(g) + HI(g) → SiClI* + 3 H2(g)", "rev-vdW-DF2": -2.73, "r²SCAN+rVV10": -2.8, "optB88-vdW": -2.73, "RPBE": -1.67, "range": "1.13 eV, 46% of their mean size (0.07 eV without RPBE)", "signs": "agree"}, "in_rev-vdW-DF2": {"bonded": "Si to 1 Mo and 1 Si; I to 1 Si", "bonds_to_the_slab_Å": {"Si2–Si(s)": [2.38], "Si2–Mo(s)": [2.49], "I3–Si(s)": [2.8]}, "own_bonds_Å": {"Cl1–Si2": 2.09, "Si2–I3": 2.7}, "bader_charge_e": -0.19, "bader_charges_e": {"Cl1": -0.74, "Si2": 0.88, "I3": -0.33}, "work_function_eV": {"clean": 5.07, "with_it": 5.03}, "d_band_centre_of_the_bonded_atoms_when_clean_eV": -0.1, "largest_move_of_a_slab_atom_Å": 0.87, "wavenumbers_cm-1": "42 50 70 83 105 160 244 290 508", "poses_and_their_eV_above_it_on_the_structures_mesh": [["Si to 1 Mo and 1 Si; I to 1 Si", 0.0], ["Si to 1 Mo and 1 Si", 0.14], ["Si to 2 Mo and 3 Si; I to 1 Si", 0.19]], "structure_Å": "Cl1 0.00 0.00 2.85; Si2 0.05 -1.02 1.03; I3 0.75 -3.44 1.99; Mo(s) 0.84 -0.21 -1.19; Si(s) -2.05 -1.81 0.27; Si(s) 0.03 -4.36 -0.56"}, "notes_on_the_results": {"doubts": ["It moves an atom of the slab by 0.87 Å, so it doesn't simply lie on the face as that was cut."]}, "run_times": ["a search for a fragment's poses with the learned potential PET-MAD (63 atoms): 337 s on 16 vCPUs (AMD EPYC).", "relaxations with a learned potential, and not DFT (63 atoms): 14 s on one shared H100.", "rev-vdW-DF2 relaxation of a slab, 6 runs (60 to 63 atoms): 35 to 104 s each on 16 vCPUs (AMD EPYC, Intel Xeon).", "rev-vdW-DF2 single point on a slab, with a search for lower electronic states, 3 runs (60 to 63 atoms): 17 to 339 s each on 16 vCPUs (AMD EPYC, Intel Xeon).", "r²SCAN+rVV10 single point on a slab, with a search for lower electronic states, 2 runs (60 to 63 atoms): 61 to 155 s each on 16 vCPUs (AMD EPYC, Intel Xeon).", "optB88-vdW single point on a slab, with a search for lower electronic states, 2 runs (60 to 63 atoms): 27 to 101 s each on 16 vCPUs (AMD EPYC, Intel Xeon).", "RPBE single point on a slab, with a search for lower electronic states, 2 runs (60 to 63 atoms): 26 to 34 s each on 16 vCPUs (AMD EPYC, Intel Xeon).", "rev-vdW-DF2 force constants of an adsorbate by finite differences in the DFT code (63 atoms): 153 s on 16 vCPUs (Intel Xeon)."]}